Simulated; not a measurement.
{"molecule": "MoCl5(SMe2)", "what": "How pentachloro(dimethyl sulfide)molybdenum ionises, takes up an electron and breaks into ions, in the gas", "formula": "C2H6Cl5MoS", "ligands": {"SMe2": "dimethyl sulfide"}, "about": "Each species is calculated as one molecule in vacuum, in its lowest form found. Molecules are chosen to fill series, and some have never been made.", "series": ["The ions of MCl5(SMe2), in the gas", "The ions of MoCl5L (L neutral), in the gas", "Ions by the loss of Cl from MCl5(SMe2), in the gas", "Ions by the loss of Cl from MoCl5L (L neutral), in the gas", "Ions by the loss of SMe2 from MCl5(SMe2), in the gas", "Ions by the loss of L from MoCl5L (L neutral), in the gas"], "method": {"program": "PySCF 2.15.1, with density fitting. Our own code converges most of its orbitals, by direct minimisation, moves the atoms, and does some of its sums in a faster order.", "structures": "Relaxed in ωB97X-D3(BJ) and def2-TZVP (def2-SVP on C and H past 12 atoms), with core potentials beyond Kr, and with diffuse s and p functions for an anion. Differences of its forces gave the harmonic vibrations. Hirshfeld's charges and spins rest on spherical, spin-restricted Hartree–Fock atoms in their ground configurations, with fractional fillings.", "search": "A neutral's shapes, conformers and spins were searched with the learned potential OrbMol-v2, and then with DFT. Each ion was relaxed in its likely spins, first in def2-SVP, from the neutral's structure, from forms that the potential proposed and, with up to 8 atoms, from stretched and bent ones. It's the lowest form that any start reached, even if its bonds changed. Other isomers weren't searched for, and may lie lower.", "energies": "Differences of single points on those structures, with all electrons and scalar relativity (X2C), in x2c-TZVPPall with diffuse s, p and d functions (on H, x2c-TZVPall with a diffuse s). Each electronic state is the lowest found in ωB97X-D3(BJ), and the other methods start from it. Open shells are unrestricted, and so is a singlet where that was found to lower it. The main method is ωB97M-V, whose VV10 term is added after convergence, and B2GP-PLYP is a double hybrid. Each species has the spin that is lowest in ωB97M-V, unless all three other functionals put another lower. PBE0, and r²SCAN more so, tend to spread a hole or an extra electron too widely, which makes such ions too stable. An anion counts only if it holds its electron, in ωB97M-V and at its own structure, since the energy of one that doesn't depends on the basis.", "shared_terms": "Every method's value includes the same spin–orbit shift, from two-component X2C with Boettger's screening, in a split-valence basis, with 30% exact and 70% non-collinear Slater exchange, whose spin part is scaled where a transition metal's spin would otherwise change. In tests that scaling itself lowered a state by up to 0.14 eV (2% of an ionisation energy), and which states had it isn't recorded. The shift can also miss much of a degenerate level's lowering, which matters most in small radicals of heavy metals. Adiabatic values and thresholds are for 0 K, with the same unscaled zero-point energies. Vertical ones have none. An affinity is positive where the anion lies below the neutral.", "neutrals_whose_search_was_refined_in_PBE0-D3(BJ)_in_dft": ["MoCl5(SMe2)", "MoCl5", "Me2S"]}, "checks_against_measurements": ["On 24 measured vertical ionisation energies of transition metals' compounds (d⁰ and d¹⁰ halides and oxides, metallocenes and two carbonyls), ωB97M-V is off by a mean of 0.22 eV (2.3%), which passes the limit of 5% that was set beforehand, as do its trends. It had no case like this one, so this counts as unchecked.", "On 23 measured adiabatic ionisation energies of transition metals' compounds (small oxides, carbonyls, Cp compounds and three monofluorides), ωB97M-V is off by a mean of 0.22 eV (2.9%), which passes the limit of 5% that was set beforehand, as do its trends. It had no case like this one, so this counts as unchecked.", "On 36 measured adiabatic electron affinities of transition metals' compounds (mostly oxides and carbonyls, with only two halides), ωB97M-V is off by a mean of 0.20 eV (9.8%), which passes the limit of 12% that was set beforehand, as do its trends. It had no case like this one, so this counts as unchecked.", "On 14 measured vertical detachment energies (two thirds of them of metal halides' closed-shell anions), ωB97M-V is off by a mean of 0.13 eV (2.7%), but that is too few to judge. It gave no value for 1 more. Its mean signed error is -2.0%, and its largest is 0.22 eV. Its differences between related molecules are 17% off, and 5 of the 5 that are clearly not zero have the right sign. The other methods' mean errors are PBE0-D3(BJ) 11.1% on 14, r²SCAN-D4 15.0% on 14, B2GP-PLYP-D3(BJ) 5.4% on 14, CCSD(T) 1.2% on 14.", "On 16 measured thresholds of dissociative ionisation (of halomethanes, three hydrides and three carbonyls), ωB97M-V is off by a mean of 0.25 eV (2.1%), which passes the limit of 3% that was set beforehand, as do its trends. It had no case like this one, so this counts as unchecked.", "Vertical affinities and the other thresholds have no check of their own."], "check_of_the_search": "120 of these molecules, of up to 25 atoms, were drawn at random and calculated again from other starts, with twice the search. Of 63 main-group ones, 59 kept their ionisation energies and adiabatic affinity within 0.05 eV (about 0.5% of an ionisation energy), and in 1 a value changed by over 0.2 eV or only one search found the ion. Of 57 with a transition metal, 54 kept their ionisation energies and adiabatic affinity within 0.05 eV (about 0.5% of an ionisation energy), and in none a value changed by over 0.2 eV or only one search found the ion.", "check_in_a_second_code": "Psi4 1.11 repeated ωB97M-V's single points for 56 small molecules drawn at random, from its own first guess and with no search for the electronic state. Of 99 adiabatic ionisation energies and affinities, 88 agree within 0.02 eV (about 0.2% of an ionisation energy, or 1% of an affinity), and 9 differ by over 0.1 eV. In 8 of those Psi4's total energies are the higher, as they would be if it stopped in a higher state. The median difference is 0.3 meV. ", "doubts": ["Some of these results are doubtful; see the notes after them."], "ionisation": {"vertical_ionisation_energy": {"eV": {"ωB97M-V": 8.98, "PBE0-D3(BJ)": 8.6, "r²SCAN-D4": 8.22, "B2GP-PLYP-D3(BJ)": 8.18}, "agreement": "They agree on its sign, and span 0.80 eV (9% of ωB97M-V's).", "of_which_eV": {"spin–orbit": 0.02}}, "adiabatic_ionisation_energy": {"eV": {"ωB97M-V": 8.82, "PBE0-D3(BJ)": 8.48, "r²SCAN-D4": 8.2, "B2GP-PLYP-D3(BJ)": 8.15}, "agreement": "They agree on its sign, and span 0.67 eV (8% of ωB97M-V's).", "of_which_eV": {"zero-point": 0.02, "spin–orbit": 0.02}}, "the_ion's_relaxation_from_the_neutral's_structure_in_ωB97M-V_eV": -0.19, "the_orbital_that_is_emptied_in_ωB97M-V": {"percent_on": {"Mo 4d": 60, "Cl 3p": 37}, "rms_radius_Å": 1.7, "without_that_electron_it_is_a": "singlet"}}, "attachment": {"vertical_electron_affinity": {"eV": {"ωB97M-V": 3.81, "PBE0-D3(BJ)": 3.51, "r²SCAN-D4": 3.23, "B2GP-PLYP-D3(BJ)": 3.37}, "agreement": "They agree on its sign, and span 0.58 eV (15% of ωB97M-V's).", "of_which_eV": {"spin–orbit": 0.0}}, "adiabatic_electron_affinity": {"eV": {"ωB97M-V": 4.13, "PBE0-D3(BJ)": 3.79, "r²SCAN-D4": 3.58, "B2GP-PLYP-D3(BJ)": 3.67}, "agreement": "They agree on its sign, and span 0.55 eV (13% of ωB97M-V's).", "of_which_eV": {"zero-point": 0.03, "spin–orbit": 0.0}}, "anion's_vertical_detachment_energy": {"eV": {"ωB97M-V": 4.28, "PBE0-D3(BJ)": 3.94, "r²SCAN-D4": 3.62, "B2GP-PLYP-D3(BJ)": 3.77}, "agreement": "They agree on its sign, and span 0.66 eV (15% of ωB97M-V's).", "of_which_eV": {"spin–orbit": -0.01}}, "the_ion's_relaxation_from_the_neutral's_structure_in_ωB97M-V_eV": -0.3, "the_extra_electron's_orbital_in_the_relaxed_anion_in_ωB97M-V": {"percent_on": {"Mo 4d": 65, "Cl 3p": 31}, "rms_radius_Å": 1.7, "without_that_electron_it_is_a": "doublet"}}, "breaking": {"a_threshold_is": "The least energy that an electron has to bring, for two parts at rest in their lowest forms. An ion can appear later than that, since no barrier or rate of breaking is calculated, and attachment happens only at the molecule's resonances, which aren't calculated either. A negative threshold means that the step gives out energy. To break a bond into neutrals or an ion pair, an electron usually has to excite the molecule first, which can take several eV more than the energy given. Only the breaks that are listed were calculated, and another, such as one within a ligand or the loss of H2 or HX, may need less.", "breaks": [{"parts": [{"species": "MoCl4(SMe2)", "name": "tetrachloro(dimethyl sulfide)molybdenum", "spins": {"MoCl4(SMe2)": "triplet", "MoCl4(SMe2)⁺": "doublet", "MoCl4(SMe2)⁻": "quartet"}, "in_ωB97M-V_eV": {"adiabatic ionisation energy": 8.4, "adiabatic electron affinity": 2.87}}, {"species": "Cl", "name": "chlorine atom", "spins": {"Cl": "doublet", "Cl⁺": "triplet", "Cl⁻": "singlet"}, "in_ωB97M-V_eV": {"adiabatic ionisation energy": 12.99, "adiabatic electron affinity": 3.59}}], "thresholds": [{"bond dissociation energy at 0 K": "MoCl5(SMe2) → MoCl4(SMe2) + Cl", "eV": {"ωB97M-V": 1.53, "PBE0-D3(BJ)": 1.75, "r²SCAN-D4": 2.0, "B2GP-PLYP-D3(BJ)": 1.91}, "agreement": "They agree on its sign, and span 0.47 eV (31% of ωB97M-V's).", "of_which_eV": {"zero-point": -0.04, "spin–orbit": -0.02}}, {"dissociative ionisation": "e⁻ + MoCl5(SMe2) → MoCl4(SMe2)⁺ + Cl + 2 e⁻", "eV": {"ωB97M-V": 9.93, "PBE0-D3(BJ)": 9.88, "r²SCAN-D4": 9.92, "B2GP-PLYP-D3(BJ)": 9.9}, "agreement": "They agree on its sign, and span 0.05 eV (1% of ωB97M-V's).", "of_which_eV": {"zero-point": -0.03, "spin–orbit": -0.03}, "dissociation_energy_of_MoCl5(SMe2)⁺_into_these_in_ωB97M-V_eV": 1.11}, {"dissociative ionisation": "e⁻ + MoCl5(SMe2) → MoCl4(SMe2) + Cl⁺ + 2 e⁻", "eV": {"ωB97M-V": 14.52, "PBE0-D3(BJ)": 14.72, "r²SCAN-D4": 15.03, "B2GP-PLYP-D3(BJ)": 14.8}, "agreement": "They agree on its sign, and span 0.51 eV (4% of ωB97M-V's).", "of_which_eV": {"zero-point": -0.04, "spin–orbit": 0.0}, "dissociation_energy_of_MoCl5(SMe2)⁺_into_these_in_ωB97M-V_eV": 5.7}, {"dissociative attachment": "e⁻ + MoCl5(SMe2) → MoCl4(SMe2)⁻ + Cl", "eV": {"ωB97M-V": -1.33, "PBE0-D3(BJ)": -0.88, "r²SCAN-D4": -0.49, "B2GP-PLYP-D3(BJ)": -0.67}, "agreement": "They agree on its sign, and span 0.84 eV (63% of ωB97M-V's).", "of_which_eV": {"zero-point": -0.07, "spin–orbit": -0.02}, "dissociation_energy_of_MoCl5(SMe2)⁻_into_these_in_ωB97M-V_eV": 2.8}, {"dissociative attachment": "e⁻ + MoCl5(SMe2) → MoCl4(SMe2) + Cl⁻", "eV": {"ωB97M-V": -2.05, "PBE0-D3(BJ)": -1.77, "r²SCAN-D4": -1.57, "B2GP-PLYP-D3(BJ)": -1.6}, "agreement": "They agree on its sign, and span 0.48 eV (23% of ωB97M-V's).", "of_which_eV": {"zero-point": -0.04, "spin–orbit": 0.02}, "dissociation_energy_of_MoCl5(SMe2)⁻_into_these_in_ωB97M-V_eV": 2.08}, {"ion pair": "e⁻ + MoCl5(SMe2) → MoCl4(SMe2)⁺ + Cl⁻ + e⁻", "eV": {"ωB97M-V": 6.35, "PBE0-D3(BJ)": 6.36, "r²SCAN-D4": 6.35, "B2GP-PLYP-D3(BJ)": 6.39}, "agreement": "They agree on its sign, and span 0.04 eV (1% of ωB97M-V's).", "of_which_eV": {"zero-point": -0.03, "spin–orbit": 0.01}}]}, {"parts": [{"species": "MoCl5", "name": "molybdenum pentachloride", "spins": {"MoCl5": "doublet", "MoCl5⁺": "singlet", "MoCl5⁻": "triplet"}, "in_ωB97M-V_eV": {"adiabatic ionisation energy": 9.47, "adiabatic electron affinity": 4.39}}, {"species": "Me2S", "name": "dimethyl sulfide", "spins": {"Me2S": "singlet", "Me2S⁺": "doublet"}, "in_ωB97M-V_eV": {"adiabatic ionisation energy": 8.57}, "notes": ["No form of Me2S⁻ was found that holds its electron and lies less than 1 eV above Me2S, in ωB97X-D3(BJ) and without zero-point energy."]}], "thresholds": [{"bond dissociation energy at 0 K": "MoCl5(SMe2) → MoCl5 + Me2S", "eV": {"ωB97M-V": 0.83, "PBE0-D3(BJ)": 0.91, "r²SCAN-D4": 0.86, "B2GP-PLYP-D3(BJ)": 1.0}, "agreement": "They agree on its sign, and span 0.17 eV (20% of ωB97M-V's).", "of_which_eV": {"zero-point": -0.06, "spin–orbit": 0.0}}, {"dissociative ionisation": "e⁻ + MoCl5(SMe2) → MoCl5⁺ + Me2S + 2 e⁻", "eV": {"ωB97M-V": 10.29, "PBE0-D3(BJ)": 10.08, "r²SCAN-D4": 9.74, "B2GP-PLYP-D3(BJ)": 9.87}, "agreement": "They agree on its sign, and span 0.55 eV (5% of ωB97M-V's).", "of_which_eV": {"zero-point": -0.05, "spin–orbit": 0.02}, "dissociation_energy_of_MoCl5(SMe2)⁺_into_these_in_ωB97M-V_eV": 1.48}, {"dissociative ionisation": "e⁻ + MoCl5(SMe2) → MoCl5 + Me2S⁺ + 2 e⁻", "eV": {"ωB97M-V": 9.4, "PBE0-D3(BJ)": 9.35, "r²SCAN-D4": 9.24, "B2GP-PLYP-D3(BJ)": 9.51}, "agreement": "They agree on its sign, and span 0.27 eV (3% of ωB97M-V's).", "of_which_eV": {"zero-point": -0.1, "spin–orbit": 0.0}, "dissociation_energy_of_MoCl5(SMe2)⁺_into_these_in_ωB97M-V_eV": 0.58}, {"dissociative attachment": "e⁻ + MoCl5(SMe2) → MoCl5⁻ + Me2S", "eV": {"ωB97M-V": -3.56, "PBE0-D3(BJ)": -3.19, "r²SCAN-D4": -3.03, "B2GP-PLYP-D3(BJ)": -2.99}, "agreement": "They agree on its sign, and span 0.57 eV (16% of ωB97M-V's).", "of_which_eV": {"zero-point": -0.08, "spin–orbit": 0.01}, "dissociation_energy_of_MoCl5(SMe2)⁻_into_these_in_ωB97M-V_eV": 0.57}, {"ion pair": "e⁻ + MoCl5(SMe2) → MoCl5⁻ + Me2S⁺ + e⁻", "eV": {"ωB97M-V": 5.0, "PBE0-D3(BJ)": 5.25, "r²SCAN-D4": 5.35, "B2GP-PLYP-D3(BJ)": 5.53}, "agreement": "They agree on its sign, and span 0.53 eV (11% of ωB97M-V's).", "of_which_eV": {"zero-point": -0.12, "spin–orbit": 0.01}}]}], "notes": ["In ωB97M-V the lowest dissociative ionisation here is e⁻ + MoCl5(SMe2) → MoCl5 + Me2S⁺ + 2 e⁻, at 9.40 eV. It's the lowest in the other methods too.", "In ωB97M-V the lowest dissociative attachment here is e⁻ + MoCl5(SMe2) → MoCl5⁻ + Me2S, at -3.56 eV. It's the lowest in the other methods too."]}, "structures": [{"species": "MoCl5(SMe2)", "spin": "doublet", "⟨S²⟩_in_ωB97M-V": 0.76, "in_ωB97X-D3(BJ)": {"parts": [{"part": "Mo", "count": 1, "Hirshfeld_charge_e": 0.61, "Hirshfeld_spin": 0.78}, {"part": "Cl", "count": 1, "distances_Å": {"Mo–Cl": 2.237}, "Hirshfeld_charge_e": -0.14, "Hirshfeld_spin": 0.07}, {"part": "Cl", "count": 2, "distances_Å": {"Mo–Cl": 2.306}, "Hirshfeld_charge_e": -0.21, "Hirshfeld_spin": 0.08}, {"part": "Cl", "count": 1, "distances_Å": {"Mo–Cl": 2.254}, "Hirshfeld_charge_e": -0.14, "Hirshfeld_spin": -0.02}, {"part": "Cl", "count": 1, "distances_Å": {"Mo–Cl": 2.278}, "Hirshfeld_charge_e": -0.15, "Hirshfeld_spin": -0.01}, {"part": "SMe2", "count": 1, "distances_Å": {"Mo–S": 2.603}, "Hirshfeld_charge_e": 0.25, "Hirshfeld_spin": 0.01}], "angles_degrees": {"Cl–Mo–Cl": [89, 90, 92, 97, 102, 162, 176], "Cl–Mo–S": [80, 82, 88, 178]}, "zero_point_energy_eV": 2.334, "atoms_Å": "Mo 0.000 0.000 0.000; Cl -1.776 1.150 -0.726; Cl 1.465 1.574 -0.832; Cl -1.331 -1.673 0.864; Cl 0.454 -1.314 -1.774; Cl 0.115 0.972 2.057; C 1.597 -2.025 2.481; S 2.065 -1.295 0.915; C 3.264 -0.086 1.469; H 1.170 -1.264 3.147; H 2.492 -2.480 2.928; H 0.849 -2.798 2.272; H 4.089 -0.621 1.959; H 3.634 0.440 0.581; H 2.798 0.631 2.157"}}, {"species": "MoCl5(SMe2)⁺", "spin": "singlet", "spins_relaxed": ["singlet", "triplet"], "electronic_energies_of_other_low_spins_over_this_one_eV": {"triplet": {"ωB97M-V": -0.01, "PBE0-D3(BJ)": 0.2, "r²SCAN-D4": 0.36, "B2GP-PLYP-D3(BJ)": 0.73}}, "starts_relaxed": {"by the learned potential": 44, "by DFT": 6}, "in_ωB97X-D3(BJ)": {"parts": [{"part": "Mo", "count": 1, "Hirshfeld_charge_e": 0.72}, {"part": "Cl", "count": 1, "distances_Å": {"Mo–Cl": 2.18}, "Hirshfeld_charge_e": 0.04}, {"part": "Cl", "count": 2, "distances_Å": {"Mo–Cl": 2.236}, "Hirshfeld_charge_e": -0.03}, {"part": "Cl", "count": 1, "distances_Å": {"Mo–Cl": 2.226}, "Hirshfeld_charge_e": -0.02}, {"part": "Cl", "count": 1, "distances_Å": {"Mo–Cl": 2.249}, "Hirshfeld_charge_e": -0.05}, {"part": "SMe2", "count": 1, "distances_Å": {"Mo–S": 2.628}, "Hirshfeld_charge_e": 0.38}], "angles_degrees": {"Cl–Mo–Cl": [88, 89, 90, 95, 98, 101, 163, 164], "Cl–Mo–S": [81, 82, 177]}, "zero_point_energy_eV": 2.354, "atoms_Å": "Mo 0.000 0.000 0.000; Cl -1.745 1.121 -0.672; Cl 1.585 1.415 -0.695; Cl -1.067 -1.762 0.868; Cl 0.424 -1.235 -1.803; Cl 0.077 0.949 2.037; C 1.651 -2.030 2.507; S 2.084 -1.306 0.927; C 3.312 -0.117 1.465; H 1.188 -1.287 3.170; H 2.581 -2.412 2.950; H 0.971 -2.871 2.328; H 4.076 -0.675 2.023; H 3.775 0.327 0.576; H 2.861 0.657 2.100"}}, {"species": "MoCl5(SMe2)⁻", "spin": "triplet", "⟨S²⟩_in_ωB97M-V": 2.01, "spins_relaxed": ["singlet", "triplet"], "electronic_energies_of_other_low_spins_over_this_one_eV": {"singlet": {"ωB97M-V": 0.34, "PBE0-D3(BJ)": 0.35, "r²SCAN-D4": 0.36, "B2GP-PLYP-D3(BJ)": 0.36, "note": "This is a mixture of spins (⟨S²⟩ is 1.00 in ωB97M-V), so the pure singlet's gap may differ much. It's probably about twice as large."}}, "starts_relaxed": {"by the learned potential": 44, "by DFT": 5}, "in_ωB97X-D3(BJ)": {"parts": [{"part": "Mo", "count": 1, "Hirshfeld_charge_e": 0.48, "Hirshfeld_spin": 1.62}, {"part": "Cl", "count": 1, "distances_Å": {"Mo–Cl": 2.398}, "Hirshfeld_charge_e": -0.36, "Hirshfeld_spin": 0.1}, {"part": "Cl", "count": 1, "distances_Å": {"Mo–Cl": 2.286}, "Hirshfeld_charge_e": -0.27, "Hirshfeld_spin": 0.07}, {"part": "Cl", "count": 1, "distances_Å": {"Mo–Cl": 2.324}, "Hirshfeld_charge_e": -0.3, "Hirshfeld_spin": 0.04}, {"part": "Cl", "count": 1, "distances_Å": {"Mo–Cl": 2.349}, "Hirshfeld_charge_e": -0.28, "Hirshfeld_spin": 0.04}, {"part": "Cl", "count": 1, "distances_Å": {"Mo–Cl": 2.382}, "Hirshfeld_charge_e": -0.35, "Hirshfeld_spin": 0.1}, {"part": "SMe2", "count": 1, "distances_Å": {"Mo–S": 2.601}, "Hirshfeld_charge_e": 0.08, "Hirshfeld_spin": 0.02}], "angles_degrees": {"Cl–Mo–Cl": [87, 92, 93, 97, 100, 162, 174], "Cl–Mo–S": [80, 82, 84, 90, 177]}, "zero_point_energy_eV": 2.308, "atoms_Å": "Mo 0.000 0.000 0.000; Cl 2.134 0.301 1.052; Cl -0.868 1.916 0.897; Cl -0.488 -1.510 1.698; Cl 0.955 0.965 -1.917; Cl -2.035 -0.502 -1.131; C 2.625 -2.018 -1.289; S 0.853 -2.196 -1.102; C 0.362 -2.184 -2.824; H 3.055 -2.000 -0.281; H 3.016 -2.872 -1.862; H 2.850 -1.064 -1.786; H 0.703 -1.258 -3.305; H -0.734 -2.214 -2.840; H 0.781 -3.072 -3.320"}}], "notes_on_the_results": {"doubts": ["ωB97M-V lies 0.45 eV outside the other functionals' range for e⁻ + MoCl5(SMe2) → MoCl4(SMe2)⁻ + Cl (and over 0.3 eV for the vertical electron affinity, the adiabatic electron affinity, the anion's vertical detachment energy, the adiabatic ionisation energy, the vertical ionisation energy and 1 more threshold), so the main value is unsure. In smaller compounds of transition metals where it did so, CCSD(T) usually lay towards the others.", "The triplet of MoCl5(SMe2)⁺ lies too close to its singlet to be sure of its spin."]}, "run_times": ["ωB97X-D3(BJ) relaxations of a neutral species, with its vibrations, and its single points in four functionals and with spin–orbit coupling, and its ions at that structure, its Hartree–Fock orbitals and its dipole in small fields, in PySCF (15 atoms): 2,860 s on 16 vCPUs (AMD EPYC).", "search over the ions' shapes, conformers and spins, with the learned potential OrbMol-v2, 4 runs (6 to 15 atoms): 33 to 213 s each on 4 vCPUs (AMD EPYC, Intel Xeon).", "ωB97X-D3(BJ) relaxations of a cation, with its vibrations, and its single points in four functionals and with spin–orbit coupling, in PySCF (15 atoms): 2,768 s on 16 vCPUs (AMD EPYC).", "ωB97X-D3(BJ) relaxations of an anion, with its vibrations, and its single points in four functionals and with spin–orbit coupling, in PySCF (15 atoms): 3,082 s on 16 vCPUs (AMD EPYC).", "search over shapes, conformers and spins, with the learned potential OrbMol-v2 (14 atoms): 100 s on 4 vCPUs (AMD EPYC).", "ωB97X-D3(BJ) relaxations of a neutral species, with its vibrations, and its single points in four functionals and with spin–orbit coupling, and its ions at that structure, its Hartree–Fock orbitals and its dipole in small fields, in PySCF, 2 runs (6 to 14 atoms): 1,375 to 2,873 s each on 8 vCPUs (AMD EPYC, Intel Xeon).", "ωB97X-D3(BJ) relaxations of a cation, with its vibrations, and its single points in four functionals and with spin–orbit coupling, in PySCF, 2 runs (6 to 14 atoms): 2,160 to 2,330 s each on 8 vCPUs (AMD EPYC).", "ωB97X-D3(BJ) relaxations of an anion, with its vibrations, and its single points in four functionals and with spin–orbit coupling, in PySCF, 2 runs (6 to 14 atoms): 1,969 to 4,206 s each on 8 vCPUs (AMD EPYC).", "ωB97X-D3(BJ) relaxations of a neutral species, with its vibrations, and its single points in four functionals and with spin–orbit coupling, and its ions at that structure, its Hartree–Fock orbitals and its dipole in small fields, in PySCF, 2 runs (1 to 9 atoms): 20 to 157 s each on 4 vCPUs (AMD EPYC).", "ωB97X-D3(BJ) relaxations of a cation, with its vibrations, and its single points in four functionals and with spin–orbit coupling, in PySCF, 2 runs (1 to 9 atoms): 14 to 149 s each on 4 vCPUs (AMD EPYC).", "ωB97X-D3(BJ) relaxations of an anion, with its vibrations, and its single points in four functionals and with spin–orbit coupling, in PySCF (1 atoms): 13 s on 4 vCPUs (AMD EPYC).", "ωB97X-D3(BJ) relaxations of an anion, in PySCF (9 atoms): 109 s on 4 vCPUs (AMD EPYC)."]}